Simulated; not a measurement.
{"formula": "C8H18N10S2", "space_group": "P-1", "property": "spin–orbit splittings at the band edges", "method": {"name": "r²SCAN with spin–orbit coupling", "program": "dft", "known_error": "In our tests on 11 semiconductors with no atom heavier than tellurium, r²SCAN's split-off energies were typically 5% under the measured ones (in Carrier and Wei, arXiv:cond-mat/0403409), while its gaps are usually too narrow, and its spin splittings have had only one test against measurement (Sakano et al., arXiv:1205.3005)."}, "notes": ["The bands, and so the gap, were made self-consistent with spin–orbit coupling, with no atom moved.", "The crystal has an inversion, which with time reversal keeps every level twofold, so no band's spins are split.", "Coordinates of k are in the reciprocal axes of the conventional cell.", "The remaining notes are on the crystal's structure and ground state.", "In a crystal of molecules, the gap in r²SCAN+rVV10 was typically 35 to 45% narrower than by G₀W₀ in our tests."], "structure": {"cell": {"a": 5.739, "b": 7.484, "c": 8.993, "alpha": 113.49, "beta": 97.4, "gamma": 99.4}, "sites": [["C", "2i", 0.1391, 0.0758, 0.3218], ["C", "2i", 0.2285, 0.7739, 0.5382], ["C", "2i", 0.2376, 0.8841, 0.8728], ["C", "2i", 0.2761, 0.5253, 0.1219], ["H", "2i", 0.0193, 0.9272, 0.2745], ["H", "2i", 0.1104, 0.7202, 0.4165], ["H", "2i", 0.1347, 0.8692, 0.9626], ["H", "2i", 0.2382, 0.1254, 0.4485], ["H", "2i", 0.2627, 0.0812, 0.2409], ["H", "2i", 0.3013, 0.039, 0.8926], ["H", "2i", 0.3228, 0.9307, 0.585], ["H", "2i", 0.352, 0.6766, 0.5336], ["H", "2i", 0.3845, 0.8088, 0.8734], ["N", "2i", 0.05, 0.4395, 0.0174], ["N", "2i", 0.3856, 0.4149, 0.1821], ["N", "2i", 0.391, 0.2842, 0.7252], ["N", "2i", 0.4122, 0.713, 0.1784], ["N", "2i", 0.4072, 0.4625, 0.7216], ["S", "2i", 0.0381, 0.7477, 0.6741]], "relaxed_in": "r²SCAN+rVV10", "starting_structure": "a measured one from the Crystallography Open Database"}, "values": {"r²SCAN_gap_without_the_coupling_eV": 2.21, "r²SCAN_gap_with_the_coupling_eV": 2.21, "valence_top_at": "zone-boundary point k = (0.5, −0.5, 0.5)", "conduction_bottom_at": "zone-boundary point k = (0, 0, 0.5)", "valence_spin_splitting_meV": 0, "valence_spin_splitting_coefficient_α_eV_Å": 0, "conduction_spin_splitting_meV": 0, "conduction_spin_splitting_coefficient_α_eV_Å": 0}, "ground_state": {"method": "r²SCAN+rVV10", "program": "dft", "energy_above_hull_meV_per_atom": 305, "magnetic_order": "none"}, "notes_on_the_results": {"notes": ["Without the coupling, neither edge is a threefold level that lies clear of the other bands, so no split-off energy is given."]}, "run_times": {"this_property": ["r²SCAN single point, 2 runs (38 atoms): 6 s (36 k-points) and 14 s (140 k-points) on 16 vCPUs (AMD EPYC).", "r²SCAN single point with band energies, 2 runs (38 atoms, 36 k-points): 9 s (bands at 113 k-points) and 9 s (bands at 29 k-points) on 16 vCPUs (AMD EPYC).", "r²SCAN+SOC single point with band energies (38 atoms, 36 k-points, with a search for the band edges over many further k-points): 14 s on 16 vCPUs (AMD EPYC).", "Together these used 14 vCPU-minutes."]}}